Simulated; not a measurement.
{"formula": "Sc3S", "space_group": "Cmcm", "property": "magnetic ground state among collinear orders", "method": {"name": "r²SCAN", "program": "dft", "known_error": "On metals with no moment on V to Ni or in an f shell in our tests, it told rightly whether a magnet has a net moment or is an antiferromagnet in 4 of 7, gave moments to 7 of 18 that have no magnetic order, and made weak magnets' moments several times too large. Its competing phases and elements may have used one too. Put on one zero, their energies agreed within 0.13 meV per atom in nine of ten, but about one magnetic run in fifty ended in another state."}, "notes": ["The moments are spins alone, and a site's is that within a sphere whose radius is about 0.4 of its atom's shortest bond.", "A label such as Sc1 counts that element's sites, in the structure's order."], "caution": "Some of these results are doubtful; see the notes after them.", "values": {"magnetic_order": "antiferromagnetic", "kind_of_order_is_decided_in_this_method": false, "net_moment_μB_per_formula_unit": 0.0, "site_moments_μB": {"Sc1": [0.19, -0.19], "Sc2": [0.07, -0.07]}, "list_of_orders": [{"order": "the ground state's order (spins opposed in all of the Sc1–Sc1 pairs at 4.45 Å, all at 5.68 Å and none at 5.72 Å)", "energy_meV_per_magnetic_atom": -3.9}, {"order": "spins opposed in all of the Sc1–Sc1 pairs at 4.45 Å, all at 5.68 Å and all at 5.72 Å", "energy_meV_per_magnetic_atom": -1.2}, {"order": "spins opposed in half of the Sc1–Sc1 pairs at 4.45 Å, half at 5.68 Å and none at 5.72 Å", "energy_meV_per_magnetic_atom": -0.8}, {"order": "parallel spins", "energy_meV_per_magnetic_atom": 0}]}, "structure": {"cell": {"a": 3.534, "b": 10.901, "c": 8.306}, "sites": [["Sc", "4c", 0, 0.072, 0.25], ["Sc", "8f", 0, 0.3593, 0.0495], ["S", "4c", 0, 0.7578, 0.25]], "relaxed_in": "r²SCAN", "starting_structure": "a calculated one from the Alexandria database"}, "ground_state": {"method": "r²SCAN", "program": "dft", "energy_above_hull_meV_per_atom": 71}, "notes_on_the_results": {"notes": ["By their coarse meshes of k-points, the list's energies can be several meV off.", "The magnetic order is undecided, since the lowest states are too close to rank with confidence. One of them has a net moment of 0.6 μB per formula unit, and the values are for another. Spins are parallel out to 3.53 Å, and opposed in all of the Sc1–Sc1 pairs at 4.44 Å and in all at 5.67 Å. The spins form alternating (001) layers, 4.2 Å apart. DFT often gives a metal weak moments that the real one lacks, so this one's may not be real.", "This is the lowest state found from ten collinear starts. The list's distances and energies, per magnetic atom, are from rougher runs with fewer k-points, on the structure relaxed from parallel spins. With the two compared states relaxed and with the full k-points, this state lies 3.9 meV per magnetic atom below parallel spins. The list leaves out further states, from +0.7 up. The atoms that count as magnetic here are 1/3 of the Sc."]}}